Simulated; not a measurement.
{"formula": "FrNiAlF6", "space_group": "Imma", "property": "magnetic ground state among collinear orders", "method": {"name": "r²SCAN+U (U = 2.4 eV on Ni)", "program": "dft", "known_error": "On oxides and halides with a U in our tests, it told rightly whether a magnet has a net moment or is an antiferromagnet in 158 of 184, missed measured ordered moments by 0.3 μB on average, and gave an order to 10 of 11 that really have none."}, "notes": ["The moments are spins alone, and a site's is that within a sphere whose radius is about 0.4 of its atom's shortest bond.", "The values with spin–orbit coupling rest on a further run, with no atom moved and the spins started along c. All the others leave it out.", "Nearly all the compounds of Fr from which the hull is built are copies of like elements' compounds, so a missing competing phase is likelier than usual.", "In our tests on five chlorides and bromides, the gap in r²SCAN with a U was up to 1.5 eV too narrow. We have tested no fluoride, whose gap may be several eV too narrow."], "caution": "Some of these results are doubtful; see the notes after them.", "structure": {"cell": {"a": 7.058, "b": 7.262, "c": 10.13}, "sites": [["Fr", "4e", 0, 0.25, 0.6216], ["Ni", "4a", 0, 0, 0], ["Al", "4c", 0.25, 0.25, 0.25], ["F", "4e", 0, 0.25, 0.299], ["F", "4e", 0, 0.25, 0.9218], ["F", "16j", 0.2054, 0.0744, 0.1292]], "relaxed_in": "r²SCAN+U (U = 2.4 eV on Ni)", "starting_structure": "a guess, made by putting other elements into another crystal's structure, with its cell estimated from like compounds, by learned potentials and a fit to DFT's volumes"}, "values": {"magnetic_order": "antiferromagnetic", "kind_of_order_is_decided_in_this_method": true, "net_moment_μB_per_formula_unit": 0.0, "site_moments_μB": {"Ni": [1.75, -1.75]}, "with_spin_orbit": {"sizes_of_spin_moments_μB": {"Ni": 1.75}}, "without_it_on_the_same_k_points": {"sizes_of_spin_moments_μB": {"Ni": 1.75}}, "list_of_orders": [{"order": "the ground state's order (spins opposed in all of the Ni–Ni pairs at 3.63 Å, all at 6.17 Å and none at 7.06 Å)", "energy_meV_per_magnetic_atom": -7.6}, {"order": "spins opposed in all of the Ni–Ni pairs at 3.63 Å, half at 6.17 Å and all at 7.06 Å", "energy_meV_per_magnetic_atom": -7.4}, {"order": "spins opposed in all of the Ni–Ni pairs at 3.63 Å, none at 6.17 Å and none at 7.06 Å", "energy_meV_per_magnetic_atom": -7.3}, {"order": "spins opposed in half of the Ni–Ni pairs at 3.63 Å, half at 6.17 Å and none at 7.06 Å", "energy_meV_per_magnetic_atom": -3.8}, {"order": "parallel spins", "energy_meV_per_magnetic_atom": 0}]}, "ground_state": {"method": "r²SCAN+U", "program": "dft", "energy_above_hull_meV_per_atom": 0}, "notes_on_the_results": {"notes": ["By their coarse meshes of k-points, the list's energies can be several meV off.", "Spins are opposed in all of the Ni–Ni pairs at 3.63 Å. The spins form alternating (011) layers, 3.0 Å apart.", "This is the lowest state found from ten collinear starts. The list's distances and energies, per Ni, are from rougher runs with fewer k-points, on the structure relaxed from parallel spins. With the full k-points, and relaxed only where that promised a gain, this state lies 7.6 meV per Ni below parallel spins. Relaxing this order promised next to no gain, so its structure is the one to which the parallel start relaxed. The list leaves out further states, from −3.8 up."]}}